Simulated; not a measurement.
{"formula": "Sr2SnSe5", "space_group": "P2_12_12", "property": "the band gap in LAK, TASK, mTASK or HLE17, semilocal stand-ins for a hybrid", "method": {"name": "a meta-GGA made for gaps, starting from the crystal as relaxed in r²SCAN+rVV10", "program": "VASP 6.6.1", "settings": {"functional": "TASK"}, "run_in": "TASK", "in_general": "Each meta-GGA is self-consistent on the ground state's structure and magnetic order, without spin–orbit coupling. Against measured gaps, our mean signed errors for s–p semiconductors and for insulators over 4.5 eV were: TASK +0.1 and −0.5 eV, mTASK +0.4 and +0.5, LAK −0.2 and −2.4, HLE17 −0.3 and −1.7, and r²SCAN −0.6 and −2.5. All were low for oxides with empty d shells, and TASK averaged −0.7 in oxides and fluorides. VASP gives the levels, and our own scripts find the band edges. Any check in GPAW calls Libxc through a wrapper of our own for LAK and HLE17, and makes some of its PAW files afresh."}, "values": {"band_gap_in_TASK_in_eV": 1.67, "excess_of_the_least_direct_gap_over_the_band_gap_in_TASK_in_eV": 0.04}, "structure": {"cell": {"a": 12.113, "b": 16.569, "c": 8.609}, "sites": [["Sr", "4c", 0.1154, 0.1786, 0.2555], ["Sr", "4c", 0.1185, 0.1793, 0.758], ["Sr", "4c", 0.2461, 0.4305, 0.2426], ["Sr", "4c", 0.2484, 0.4292, 0.74], ["Sn", "4c", 0.0529, 0.6051, 0.5068], ["Sn", "4c", 0.09, 0.672, 0.9859], ["Se", "2a", 0, 0, 0.3462], ["Se", "2a", 0, 0, 0.8393], ["Se", "2b", 0, 0.5, 0.2789], ["Se", "2b", 0, 0.5, 0.727], ["Se", "4c", 0.0574, 0.8904, 0.5117], ["Se", "4c", 0.061, 0.8917, 0.0104], ["Se", "4c", 0.1208, 0.3255, 0.9954], ["Se", "4c", 0.1314, 0.3186, 0.4949], ["Se", "4c", 0.1267, 0.736, 0.7183], ["Se", "4c", 0.1317, 0.7488, 0.2328], ["Se", "4c", 0.2418, 0.0726, 0.5133], ["Se", "4c", 0.2462, 0.5697, 0.9875]], "relaxed_in": "r²SCAN+rVV10", "starting_structure": "a measured one from the Crystallography Open Database"}, "notes_on_the_results": {"notes": ["Band gap in TASK, by VASP, on the structure that r²SCAN+rVV10 gave: 1.67 eV, indirect, from the zone-boundary point k = (0, 0, 0.5) to Γ. The least direct gap is 1.71 eV, at Γ. Here k is in the reciprocal axes of the conventional cell.", "Band gap in r²SCAN+rVV10 itself, by our DFT code in the ground state: 1.29 eV, indirect, from the zone-boundary point k = (0, 0, 0.5) to Γ."]}, "run_times": {"this_calculation": ["VASP, TASK ground state and band-edge search (64 atoms, 8 k-points): 67 min on 60 vCPUs (Intel Xeon)."]}}